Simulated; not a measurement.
{"title": "Ligand exchange on a hydrogen-ended face, on Si(100)-(2×1), with one H on each dimer atom: Al(acac)₃ binds at Si–H and loses acac as Hacac", "sort": "ligand exchange on a hydrogen-ended face", "process": "Steps of this sort occur in a precursor's half-cycle of atomic layer deposition. These molecules and this surface are one of many combinations that were calculated for comparison, and need not be a working process.", "equation": "Si–H* + Al(acac)₃ → Si–Al(acac)₂* + Hacac", "notation": "A star marks what is bound to the surface. acac is acetylacetonato.", "surface": "Si(100)-(2×1), with one H on each dimer atom", "molecules": ["Al(acac)₃, tris(acetylacetonato)aluminium", "Hacac, acetylacetone (enol)"], "series": [{"series": "on several surfaces: Al(acac)₃ binds at X–H and loses acac as Hacac", "what_changes": "the surface", "here": "Si(100)-(2×1), with one H on each dimer atom"}, {"series": "on Si(100)-(2×1), with one H on each dimer atom: M(acac)₃ binds at Si–H and loses acac as Hacac", "what_changes": "the central atom M", "here": "Al"}, {"series": "on Si(100)-(2×1), with one H on each dimer atom: AlL₃ binds at Si–H and loses L as HL", "what_changes": "the ligand L", "here": "acac"}], "method": {"slab": "The slab was cut from the bulk crystal, with 7 atomic layers and an H-capped back. The lowest 2 layers and their H are held. The cell has r²SCAN+rVV10's own lattice constants. This is the flat monohydride, whereas a wafer that was last cleaned in HF is rougher and richer in H. For this record DFT relaxed all but the 32 held atoms of the slab's 80 (Si₅₆H₂₄), in a periodic cell of 10.87 by 10.87 Å at 90° (1.18 nm²) that is 30 Å high. Any DFT that went into making the slab beforehand, as for its lattice constants, was done in our DFT code, another plane-wave PAW code.", "dft": "Plane-wave PAW DFT in VASP 6.6.1, with a cutoff of 500 eV, a 2×2 mesh of k-points shifted from Γ by 0.5 and 0.5 of a step, Gaussian smearing of 0.01 eV and a dipole correction. Each gas is one molecule in a box, at the same cutoff. The PAW datasets are VASP's Al, C_GW_new, H_GW, O_GW_new and Si, whose projectors are applied in real space on slabs. Structures were converged on r²SCAN+rVV10's own forces, to 0.03 eV/Å unless a doubt says otherwise, by our optimiser, in which a learned potential only chooses the next point. Each energy is then a single point from a fresh start, with its total moment held at a whole number. Where a closed shell on a slab had orbitals that polarise easily, or a narrow gap, a start with opposed moments was tried too, and a triplet if that won, if the gap was narrow or, in r²SCAN+rVV10, if one atom had filled and empty levels close together. A molecule with a small gap was tried at other total moments. Other methods began from r²SCAN+rVV10's moments, and on a slab kept an open shell's total. The lowest state is given, and that search can miss a lower one. The values in HSE06-D3(BJ), rev-vdW-DF2 and RPBE are such single points on r²SCAN+rVV10's structures, and not those methods' own minima or saddles. RPBE has no dispersion term, so can put a state that dispersion binds, as it does a large adsorbed molecule, far too high. Short launches in RPBE start each run, seed its spins, and print the charges of r²SCAN+rVV10's orbitals, which they then hold still. Their energies and forces, of which VASP can warn, aren't used.", "search": "Paths were searched with the potential PET-MAD (PET-MAD-S 1.6, learned from r²SCAN without spin), with D3(BJ) added. From 2 choices of reacting atoms it relaxed 224 poses with the bonds half made, tried to climb from 32 of them to saddles, and drove the bonds from 52 other starts, and found 4 paths, repeats included. A second learned potential made 179 further searches for saddles and relaxed 200 poses of the adsorbed gas. 4 of the lowest paths were then tried in DFT. The record gives one that runs downhill from the gas if there is one, and otherwise the lowest, preferring those without side reactions. Each saddle has a negative curvature in DFT, and was followed down on both sides. A lower path, or another reaction altogether, may exist. Any barrier between the gas and the path's start wasn't searched for in DFT.", "clusters": "A value “on a cluster” is the slab's in HSE06-D3(BJ), plus the named method's less HSE06-D3(BJ)'s on C15H31AlO6Si4, which is cut from each structure around the reacting atoms, with H on its 8 cut bonds. A gas is its own cluster. Those runs are PySCF's, all-electron and scalar-relativistic (X2C), with density fitting and no counterpoise correction. The functionals are in x2c-TZVPPall with added diffuse functions, and the VV10 and rVV10 terms are evaluated on densities that were converged without them. Whatever the cluster leaves out, such as most of a molecule's binding by dispersion, stays the hybrid's. As a test of the cut, the change from r²SCAN+rVV10 to HSE06-D3(BJ) in the barrier differs by 0.08 eV between cluster and slab, or 3% of that value. In six other cases, ωB97M-V's values on a cluster lay a mean 0.07 eV (6%) from its values on the whole slab in our DFT code, mostly binding more, and 0.19 eV (25%) for one adsorption.", "zero_point_terms": "They are harmonic, from the vibrations of 15 atoms at and around the reacting bonds, with all the others held. Each is for r²SCAN+rVV10's own states, and needn't suit a method whose value is between others. None is given for a value whose free molecule isn't wholly among those atoms. DFT's are from central differences of 0.03 Å, which soften the turning of an X–H, so that a free H₂'s or HF's reads up to about 200i cm⁻¹. "}, "known_errors": ["This sort of step hasn't been checked against measurements. Where 17 of our saddles' energies from the gas were set against experiments, mostly for small molecules on silicon and metals, r²SCAN+rVV10 was off by 0.38 eV on average (70% of their mean size), and too low in 16. On the same structures the error was 0.30 eV (55%) in rev-vdW-DF2, 0.28 eV (51%) in RPBE. These checks, and any counts of repeated searches, are from calculations in our DFT code, another code. On our DFT code's structures for 81 cases, VASP's barriers and energies differed from that code's by a mean 0.016 eV in r²SCAN+rVV10 (1.4% of their mean size), by 0.009 eV or less in HSE06-D3(BJ) and RPBE (under 1%), and by 0.031 eV in rev-vdW-DF2 (3%). In the 38 quickest of 64 cases that were repeated whole, r²SCAN+rVV10's values differed by a median 0.013 eV (1%). But three of those searches ended with another path or site, and had values up to fourfold, or 1.5 eV, apart.", "In 97 random steps of this kind, searched with one potential, a second search with twice the tries found a path more than 0.1 eV lower, or one with no barrier, in 16, where barriers averaged 0.9 eV. Three slower ones hadn't ended, and neither search can find a mechanism that wasn't among its routes.", "In our DFT code, a finer k-mesh moved barriers and reaction energies by under 0.01 eV on average (under 1%), and by 0.17 eV at most.", "Energies are electronic ones, extrapolated to no smearing, with no zero-point, thermal or entropy terms and no spin–orbit coupling. They hold for this slab and coverage, and the slab's size wasn't varied for this case."], "doubts": ["Some of these results are doubtful; see the notes after them."], "reacting_bonds": {"site_and_mechanism": "at a SiH bonded to three Si, with that group's own hydrogen", "bonds_to_form": ["H79–O84", "Al81–Si55"], "bonds_to_break": ["Si55–H79"], "bonds_free_to_break_or_stay": ["Al81–O84", "Al81–O88"]}, "outcome": "One saddle was found on the path.", "values": [{"quantity": "barrier", "definition": "The energy of the saddle less that of the path's start.", "eV": {"r²SCAN+rVV10": 2.44, "HSE06-D3(BJ)": 2.18, "rev-vdW-DF2": 2.26, "RPBE": 2.66, "ωB97M-V on a cluster": 2.36}, "agreement": "The slab's 3 methods with dispersion span 0.26 eV, or 11% of r²SCAN+rVV10's value.", "zero_point_term_to_add_eV": {"r²SCAN+rVV10": 0.0}}, {"quantity": "saddle's energy from the gas", "definition": "The energy of the saddle less that of the reactants apart. It's negative where the saddle lies below the gas's level.", "eV": {"r²SCAN+rVV10": 1.76, "HSE06-D3(BJ)": 1.34, "rev-vdW-DF2": 1.57, "RPBE": 3.3, "ωB97M-V on a cluster": 1.53}, "agreement": "The slab's 3 methods with dispersion agree on the sign, and span 0.42 eV, or 24% of r²SCAN+rVV10's value. RPBE, without dispersion, has the same sign as r²SCAN+rVV10."}, {"quantity": "reverse barrier", "definition": "The energy of the saddle less that of the path's end.", "eV": {"r²SCAN+rVV10": 0.21, "HSE06-D3(BJ)": 0.15, "rev-vdW-DF2": 0.2, "RPBE": 0.12, "ωB97M-V on a cluster": 0.23}, "agreement": "The slab's 3 methods with dispersion span 0.06 eV, or 29% of r²SCAN+rVV10's value.", "zero_point_term_to_add_eV": {"r²SCAN+rVV10": -0.06}}, {"quantity": "largest rise", "definition": "Each method's own largest rise from one state to a later one, between the reactants and the products, among the states that it calculated. In r²SCAN+rVV10 it's from the path's start to the saddle.", "eV": {"r²SCAN+rVV10": 2.44, "HSE06-D3(BJ)": 2.18, "rev-vdW-DF2": 2.26, "RPBE": 3.3, "ωB97M-V on a cluster": 2.36}, "agreement": "The slab's 3 methods with dispersion span 0.26 eV, or 11% of r²SCAN+rVV10's value.", "zero_point_term_to_add_eV": {"r²SCAN+rVV10": 0.0}}, {"quantity": "adsorption energy", "definition": "The energy of the path's start less that of the reactants apart. It's negative where the gas binds, before it reacts. Only places near the reacting sites were searched.", "eV": {"r²SCAN+rVV10": -0.68, "HSE06-D3(BJ)": -0.85, "rev-vdW-DF2": -0.69, "RPBE": 0.63, "ωB97M-V on a cluster": -0.83}, "agreement": "The slab's 3 methods with dispersion agree on the sign, and span 0.17 eV, or 25% of r²SCAN+rVV10's value. RPBE, without dispersion, has the opposite sign to r²SCAN+rVV10."}, {"quantity": "reaction energy", "definition": "The energy of the products apart less that of the reactants apart. It's negative where the step releases energy. The surface after was relaxed from this path's end, and may not be in its lowest form.", "eV": {"r²SCAN+rVV10": 1.36, "HSE06-D3(BJ)": 0.92, "rev-vdW-DF2": 1.13, "RPBE": 1.82, "ωB97M-V on a cluster": 1.26}, "agreement": "The slab's 3 methods with dispersion agree on the sign, and span 0.44 eV, or 32% of r²SCAN+rVV10's value. RPBE, without dispersion, has the same sign as r²SCAN+rVV10."}, {"quantity": "reaction energy before anything leaves", "definition": "The energy of the path's end less that of the reactants apart.", "eV": {"r²SCAN+rVV10": 1.55, "HSE06-D3(BJ)": 1.18, "rev-vdW-DF2": 1.37, "RPBE": 3.18, "ωB97M-V on a cluster": 1.3}, "agreement": "The slab's 3 methods with dispersion agree on the sign, and span 0.37 eV, or 24% of r²SCAN+rVV10's value. RPBE, without dispersion, has the same sign as r²SCAN+rVV10."}, {"quantity": "desorption energy of what leaves", "definition": "The energy of the products apart less that of the path's end. It includes the surface's relaxation afterwards, and no barrier to it was searched for.", "eV": {"r²SCAN+rVV10": -0.19, "HSE06-D3(BJ)": -0.26, "rev-vdW-DF2": -0.23, "RPBE": -1.36, "ωB97M-V on a cluster": -0.04}, "agreement": "The slab's 3 methods with dispersion agree on the sign, and span 0.07 eV, or 37% of r²SCAN+rVV10's value. RPBE, without dispersion, has the same sign as r²SCAN+rVV10."}], "notes": ["Where two minima follow each other on the path, the saddle between them wasn't located. They can differ in conformation or in bonding.", "A separate search over sites and conformers found no product of this equation alone that lies more than 0.05 eV below this path's.", "No rate is given, since the barrier or the vibrations that were calculated don't support one.", "HSE06-D3(BJ)'s exact exchange is on VASP's coarser grid (PRECFOCK = Fast). "], "states": {"about": "All of these are r²SCAN+rVV10's, unless a key names another method. An atom's number is its place in the cell, and a bonded neighbour is any atom within about 1.3 times the sum of the covalent radii, which at a saddle can be a mere contact. Energies count from the surface before the step, with any arriving gas far away. An imaginary wavenumber is from DFT's curvature along a direction that the optimiser's model gave, so its size is roughly a lower limit. Stiff vibrations are the harmonic ones above 1300 cm⁻¹, of the atoms around the reacting bonds alone. A slab's gap and edges are those of the whole thin slab at its k-points, surface states and underside included, so they aren't the material's own. Those points omit Γ, so they can overstate even the slab's gap, and serve only to compare states. Where a molecule has no bound empty level, its LUMO is a state of its box. The dipole is the whole cell's, and is positive where its positive end is on top. Bader's charges are left out where their basins were doubtful, and on a slab with covalent bonds between like atoms, where their signs can mislead. Hirshfeld's are on another scale, and are usually several times smaller. ", "in_order": [{"state": "the surface before the step", "is": "a minimum", "lengths_Å": {"Si55–H79": 1.49}, "stiff_vibrations_per_cm": [2152, 2159], "bonded_neighbours_Å": {"Si55": "H79 1.49, Si47 2.35, Si42 2.36, Si54 2.41", "H79": "Si55 1.49"}, "hirshfeld_charges_e": {"Si55": 0.07, "H79": -0.07}, "gap_eV": {"r²SCAN+rVV10": 1.69, "HSE06-D3(BJ)": 2.12}, "band_edges_from_the_vacuum_eV": {"r²SCAN+rVV10": {"highest_filled": -5.26, "lowest_empty": -3.56}, "HSE06-D3(BJ)": {"highest_filled": -5.5, "lowest_empty": -3.38}}, "dipole_e_Å": 0.04}, {"state": "the arriving gas", "is": "a molecule of AlC₁₅H₂₁O₆", "lengths_Å": {"Al81–O84": 1.88, "Al81–O88": 1.88}, "stiff_vibrations_per_cm": [1454, 1584], "bonded_neighbours_Å": {"Al81": "O84 1.88, O88 1.88, O102 1.88, O116 1.88, O112 1.88, O98 1.88", "O84": "C83 1.27, Al81 1.88", "O88": "C86 1.27, Al81 1.88"}, "hirshfeld_charges_e": {"Al81": 0.42, "O84": -0.21, "O88": -0.21}, "homo_lumo_gap_eV": {"r²SCAN+rVV10": 3.58, "HSE06-D3(BJ)": 4.42}}, {"state": "the path's start", "is": "a minimum", "energy_eV": -0.68, "lengths_Å": {"H79–O84": 2.69, "Al81–Si55": 5.47, "Si55–H79": 1.49, "Al81–O84": 1.89, "Al81–O88": 1.88}, "stiff_vibrations_per_cm": [1439, 1568, 2175, 2184], "bonded_neighbours_Å": {"Si55": "H79 1.49, Si42 2.35, Si47 2.36, Si54 2.40", "H79": "Si55 1.49", "Al81": "O98 1.88, O88 1.88, O102 1.88, O112 1.88, O84 1.89, O116 1.89", "O84": "C83 1.28, Al81 1.89", "O88": "C86 1.27, Al81 1.88"}, "hirshfeld_charges_e": {"Si55": 0.07, "H79": -0.06, "Al81": 0.42, "O84": -0.2, "O88": -0.21}, "gap_eV": {"r²SCAN+rVV10": 1.69, "HSE06-D3(BJ)": 2.12}, "dipole_e_Å": 0.22}, {"state": "intermediate 1", "is": "a minimum", "energy_eV": -0.65, "lengths_Å": {"H79–O84": 2.7, "Al81–Si55": 5.48, "Si55–H79": 1.49, "Al81–O84": 1.89, "Al81–O88": 1.89}}, {"state": "the saddle", "is": "a saddle", "energy_eV": 1.76, "lengths_Å": {"H79–O84": 1.04, "Al81–Si55": 3.21, "Si55–H79": 2.18, "Al81–O84": 1.98, "Al81–O88": 3.62}, "angles_deg": {"Si55–H79–O84": 153, "Al81–O84–H79": 90, "H79–Si55–Al81": 44, "O84–Al81–Si55": 70, "O88–Al81–Si55": 111}, "stiff_vibrations_per_cm": [1383, 1699, 2155, 2395], "bonded_neighbours_Å": {"Si55": "Si42 2.38, Si47 2.40, Si54 2.44", "H79": "O84 1.04", "Al81": "O98 1.82, O102 1.83, O112 1.83, O116 1.85, O84 1.98", "O84": "H79 1.04, C83 1.38, Al81 1.98", "O88": "C86 1.22"}, "hirshfeld_charges_e": {"Si55": -0.08, "H79": 0.09, "Al81": 0.46, "O84": -0.11, "O88": -0.23}, "gap_eV": {"r²SCAN+rVV10": 1.54, "HSE06-D3(BJ)": 2.09}, "dipole_e_Å": 1.1}, {"state": "the path's end", "is": "a minimum", "energy_eV": 1.55, "lengths_Å": {"H79–O84": 0.98, "Al81–Si55": 2.59, "Si55–H79": 2.91, "Al81–O84": 2.31, "Al81–O88": 3.85}, "stiff_vibrations_per_cm": [1451, 1703, 2154, 3572], "bonded_neighbours_Å": {"Si55": "Si42 2.38, Si47 2.40, Si54 2.43, Al81 2.59", "H79": "O84 0.98", "Al81": "O102 1.85, O112 1.85, O98 1.87, O116 1.90, O84 2.31, Si55 2.59", "O84": "H79 0.98, C83 1.37, Al81 2.31", "O88": "C86 1.22"}, "hirshfeld_charges_e": {"Si55": -0.06, "H79": 0.15, "Al81": 0.38, "O84": -0.1, "O88": -0.21}, "gap_eV": {"r²SCAN+rVV10": 1.68, "HSE06-D3(BJ)": 2.11}, "dipole_e_Å": 1.06}, {"state": "the surface after the step", "is": "a minimum", "lengths_Å": {"Al81–Si55": 2.49}, "stiff_vibrations_per_cm": [2124], "bonded_neighbours_Å": {"Si55": "Si47 2.37, Si42 2.37, Si54 2.43, Al81 2.49", "Al81": "O98 1.84, O112 1.85, O102 1.88, O116 1.89, Si55 2.49"}, "hirshfeld_charges_e": {"Si55": -0.05, "Al81": 0.41}, "gap_eV": {"r²SCAN+rVV10": 1.69, "HSE06-D3(BJ)": 2.12}, "band_edges_from_the_vacuum_eV": {"r²SCAN+rVV10": {"highest_filled": -3.98, "lowest_empty": -2.29}, "HSE06-D3(BJ)": {"highest_filled": -4.21, "lowest_empty": -2.09}}, "dipole_e_Å": 0.88}, {"state": "the leaving gas", "is": "a molecule of C₅H₈O₂", "lengths_Å": {"H79–O84": 1.04}, "stiff_vibrations_per_cm": [1331, 1548, 1635, 2504], "bonded_neighbours_Å": {"H79": "O84 1.04", "O84": "H79 1.04, C83 1.31", "O88": "C86 1.26"}, "hirshfeld_charges_e": {"H79": 0.11, "O84": -0.17, "O88": -0.23}, "homo_lumo_gap_eV": {"r²SCAN+rVV10": 4.02, "HSE06-D3(BJ)": 4.88}}]}, "structures": {"about": "Positions in Å of the reacting groups and the atoms that hold them, with the vacuum along +z. The slab is periodic in its plane, so two bonded atoms may be printed a cell apart. The minima and saddles are r²SCAN+rVV10's.", "the path's start": "Si42 6.88 9.43 13.73; Si47 9.58 12.14 13.74; Si54 10.38 8.65 14.92; Si55 8.67 10.34 14.95; H79 8.31 10.65 16.36; Al81 5.77 10.38 19.59; C82 7.81 13.31 17.48; C83 6.72 12.72 18.33; O84 6.56 11.46 18.25; C85 5.96 13.55 19.15; C86 4.93 13.05 19.96; C87 4.02 14.00 20.68; O88 4.68 11.82 20.11; H89 8.77 12.87 17.77; H90 7.86 14.39 17.56; H91 7.65 13.03 16.43; H92 6.13 14.62 19.11; H93 3.96 13.72 21.73; H94 4.34 15.04 20.58; H95 3.01 13.90 20.27; C96 4.06 7.61 22.21; C97 4.27 8.38 20.93; O98 5.10 9.34 21.00; C99 3.56 8.03 19.78; C100 3.65 8.77 18.59; C101 2.72 8.44 17.46; O102 4.44 9.75 18.41; H103 3.71 8.30 22.98; H104 3.35 6.80 22.10; H105 5.02 7.22 22.55; H106 2.86 7.21 19.82; H107 2.31 7.43 17.55; H108 1.90 9.15 17.46; H109 3.24 8.54 16.50; C110 8.75 7.65 18.51; C111 8.12 8.82 19.20; O112 6.87 8.96 19.02; C113 8.90 9.67 20.00; C114 8.35 10.69 20.77; C115 9.22 11.51 21.68; O116 7.11 10.99 20.78; H117 8.52 7.71 17.44; H118 9.83 7.60 18.65; H119 8.29 6.73 18.87; H120 9.97 9.47 20.08; H121 10.26 11.19 21.67; H122 8.83 11.45 22.70; H123 9.16 12.56 21.38", "the saddle": "Si42 6.93 9.48 13.75; Si47 9.55 12.08 13.79; Si54 10.31 8.72 14.95; Si55 8.58 10.41 15.20; H79 7.77 11.82 16.66; Al81 7.94 10.37 18.34; C82 8.70 14.01 17.48; C83 7.47 13.36 17.98; O84 7.29 12.06 17.55; C85 6.54 13.96 18.73; C86 5.21 13.43 19.07; C87 4.16 14.48 19.36; O88 4.93 12.24 19.08; H89 9.57 13.43 17.79; H90 8.77 15.04 17.83; H91 8.70 14.02 16.38; H92 6.73 15.00 18.97; H93 4.54 15.25 20.05; H94 3.91 14.99 18.42; H95 3.27 14.01 19.77; C96 6.79 10.56 22.28; C97 6.70 10.24 20.83; O98 7.66 10.70 20.11; C99 5.62 9.53 20.32; C100 5.41 9.38 18.94; C101 4.09 8.87 18.45; O102 6.27 9.68 18.05; H103 6.72 11.65 22.40; H104 5.99 10.09 22.86; H105 7.76 10.26 22.67; H106 4.84 9.22 21.00; H107 3.41 8.67 19.27; H108 3.67 9.61 17.77; H109 4.24 7.96 17.86; C110 10.09 6.86 18.75; C111 9.85 8.33 18.70; O112 8.65 8.68 18.41; C113 10.88 9.24 18.94; C114 10.72 10.62 18.78; C115 11.87 11.55 18.96; O116 9.61 11.16 18.45; H117 9.91 6.45 17.75; H118 11.11 6.61 19.06; H119 9.37 6.39 19.43; H120 11.86 8.86 19.17; H121 12.79 11.05 19.24; H122 11.61 12.29 19.73; H123 12.03 12.11 18.03", "the path's end": "Si42 6.92 9.47 13.78; Si47 9.55 12.09 13.78; Si54 10.35 8.69 14.93; Si55 8.62 10.38 15.17; H79 8.43 12.89 16.61; Al81 8.33 10.61 17.73; C82 9.12 14.52 18.23; C83 7.80 13.85 18.16; O84 7.74 12.79 17.29; C85 6.73 14.25 18.88; C86 5.37 13.70 18.85; C87 4.28 14.68 19.22; O88 5.10 12.55 18.54; H89 9.88 13.80 18.54; H90 9.10 15.37 18.92; H91 9.42 14.89 17.24; H92 6.88 15.14 19.47; H93 4.52 15.22 20.14; H94 4.21 15.43 18.42; H95 3.33 14.16 19.31; C96 7.56 11.37 21.75; C97 7.31 10.86 20.37; O98 8.18 11.21 19.50; C99 6.17 10.12 20.07; C100 5.80 9.86 18.74; C101 4.44 9.34 18.44; O102 6.56 10.06 17.74; H103 7.52 12.47 21.73; H104 6.82 11.00 22.47; H105 8.56 11.09 22.07; H106 5.46 9.91 20.86; H107 3.81 9.32 19.33; H108 3.98 9.97 17.67; H109 4.51 8.33 18.03; C110 10.28 7.20 19.08; C111 10.09 8.64 18.72; O112 8.96 8.93 18.20; C113 11.11 9.57 18.93; C114 11.05 10.90 18.49; C115 12.16 11.85 18.80; O116 10.06 11.38 17.84; H117 10.23 6.61 18.16; H118 11.24 7.02 19.57; H119 9.46 6.88 19.72; H120 12.03 9.23 19.40; H121 13.10 11.34 19.03; H122 11.86 12.44 19.67; H123 12.31 12.54 17.97"}, "notes_on_the_results": {"doubts": ["The products apart lie below the path's end, so the surface or the molecule has rearranged, and the desorption energy is no plain binding energy.", "In the saddle the molecule comes within 2.4 Å of its periodic image, so the values are those of a crowded layer."]}, "run_times": ["search for the step's paths with the learned potential PET-MAD and D3(BJ) (123 atoms): 20,749 s on 16 vCPUs (AMD EPYC).", "first guesses at the step's saddles with the learned potential PET-MAD and D3(BJ) (123 atoms): 703 s on 16 vCPUs (AMD EPYC).", "searches for saddles and their ends with a learned potential, and not DFT, 3 runs (123 atoms): 30 to 305 s each on one shared H100.", "relaxations with a learned potential, and not DFT, 2 runs (108 to 123 atoms): 22 to 36 s each on one shared H100.", "checks of the proposed structures with the learned potential PET-MAD and D3(BJ), 2 runs (123 atoms): 88 to 292 s each on 8 vCPUs (AMD EPYC).", "search for the lowest product with the learned potential PET-MAD and D3(BJ) (123 atoms): 681 s on 16 vCPUs (AMD EPYC).", "single points of a molecule or a capped cluster in HSE06-D3(BJ), ωB97M-V, r²SCAN+rVV10, in a triple-zeta basis, in PySCF, 2 runs (14 to 15 atoms): 55 to 80 s each on 8 vCPUs (AMD EPYC, Intel Xeon).", "single points of a molecule or a capped cluster in HSE06-D3(BJ), ωB97M-V, r²SCAN+rVV10, in a triple-zeta basis, in PySCF, 5 runs (42 to 57 atoms): 395 to 957 s each on 32 vCPUs (AMD EPYC, Intel Xeon)."]}